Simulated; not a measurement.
{"formula": "C14H8Cl4K2O5", "space_group": "C2/c", "property": "refractive index and optical absorption", "method": {"name": "r²SCAN+rVV10 by independent particles, moved to HSE06's gap, without excitons, local fields, phonons or spin–orbit coupling", "program": "dft", "known_error": "In our tests on 54 crystals with direct gaps over 1.2 eV, it missed the refractive index measured below the gap by 3% on average, while Abbe numbers were about a quarter too high, and absorption near the edge was often only half the measured."}, "notes": ["Local fields would lower the index and the absorption most for light polarised perpendicular to its layers. In our tests on four layered semiconductors, that index less the one within the layers was 0.2 to 0.6 too high, so a large birefringence may be half the real one, and a small one many times too small or of the wrong sign.", "Coordinates of k are in the reciprocal axes of the conventional cell.", "The remaining notes are on the crystal's structure and ground state.", "The gap in r²SCAN+rVV10 is typically 20 to 30% too narrow, by our tests."], "values": {"refractive_index_at_long_wavelengths": 1.76, "electronic_permittivity": 3.09, "refractive_index_at_589_nm": 1.8, "refractive_index_at_589_nm_by_polarisation": {"along b": 1.64, "perpendicular to the ab plane": 1.83, "along a": 1.91}, "birefringence_at_long_wavelengths": 0.235, "birefringence_at_589_nm": 0.266, "abbe_number": 25, "onset_of_direct_absorption_at_1_per_μm_eV": 4.84, "onset_above_band_gap_eV": 0.19, "onset_of_direct_absorption_at_10_per_μm_eV": 4.9, "direct_absorption_at_589_nm_per_μm": 0, "efficiency_of_an_ideal_solar_cell_0.5_μm_thick_by_direct_absorption_percent": 0.0}, "structure": {"cell": {"a": 31.511, "b": 4.124, "c": 12.873, "beta": 94.52}, "sites": [["K", "8f", 0.0325, 0.2235, 0.3938], ["H", "8f", 0.0219, 0.3519, 0.7247], ["H", "8f", 0.1129, 0.057, 0.7583], ["H", "8f", 0.187, 0.2615, 0.7707], ["H", "8f", 0.2066, 0.2095, 0.9809], ["C", "8f", 0.071, 0.2874, 0.1127], ["C", "8f", 0.1168, 0.1814, 0.1124], ["C", "8f", 0.1336, -0.0001, 0.6976], ["C", "8f", 0.1439, 0.2496, 0.0346], ["C", "8f", 0.175, 0.1142, 0.7053], ["C", "8f", 0.186, 0.1466, 0.0412], ["C", "8f", 0.2009, 0.0373, 0.6265], ["O", "4e", 0, 0.792, 0.25], ["O", "8f", 0.0475, 0.2779, 0.029], ["O", "8f", 0.0591, 0.3701, 0.2002], ["Cl", "8f", 0.1273, 0.4753, 0.9243], ["Cl", "8f", 0.2469, 0.3258, 0.3651]], "relaxed_in": "r²SCAN+rVV10", "starting_structure": "a measured one from the Crystallography Open Database"}, "ground_state": {"method": "r²SCAN+rVV10", "program": "dft", "energy_above_hull_meV_per_atom": 253, "magnetic_order": "none"}, "notes_on_the_results": {"notes": ["Every transition is moved up by 0.90 eV, which makes the least direct gap 4.82 eV, as in HSE06. The band gap in HSE06 is 4.65 eV, and without phonons nothing is absorbed between the two.", "The transition across r²SCAN+rVV10's least direct gap, at the zone-boundary point k = (1, 0, 0), is forbidden or nearly so: its Kane energy 2|p|²/m is under 0.01 eV. The first transition at that point whose mean Kane energy is 1 eV or more lies 0.10 eV higher. But absorption is strong just above that gap, so the transition across the least direct gap doesn't describe the edge.", "Some polarisation reaches 1 per μm at 4.83 eV, and at 4.99 eV all of them do, a spread of 0.16 eV. The first polarisation lies nearly perpendicular to the bc plane and the last perpendicular to the ab plane, 82° apart.", "Up to 12 eV, the mean ε₂, smoothed by 0.1 eV, has 5 peaks, of which the lowest in energy and the most prominent are 3.9 at 5.1 eV, 4.3 at 5.5 eV, 1.7 at 8.1 eV and 3.1 at 11.7 eV.", "The onsets share the error of HSE06's gap. In our tests on crystals other than halides to which it gave 4 to 6 eV, HSE06 missed 14 measured band gaps by 0.4 eV on average, nearly always too narrow, and 28 edges of absorption by as much, either way."]}, "run_times": {"this_property": ["HSE06 single point with band energies (66 atoms, 10 k-points, bands at 4 k-points): 35 s on 32 vCPUs (AMD EPYC).", "r²SCAN+rVV10 single point with independent-particle optics (66 atoms, 40 k-points, 20-point k-mesh for the optics, 324 bands, k·p interpolation between the k-points): 63 s on 16 vCPUs (AMD EPYC).", "r²SCAN+rVV10 single point with independent-particle optics (66 atoms, 40 k-points, 1 k-point for the optics, 108 empty bands): 61 s on 16 vCPUs (AMD EPYC).", "Together these used 52 vCPU-minutes."]}}